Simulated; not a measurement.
{"formula": "Ca2CoTiO6", "space_group": "P2_1/c", "property": "electric field gradients and quadrupole couplings", "method": {"name": "r²SCAN+U (U = 2.3 eV on Co and 1.4 eV on Ti)", "program": "dft", "known_error": "In our tests on 74 crystals, none a known magnet or with a U, 83 quadrupole couplings lay typically 10% from the measured ones, but small ones can be far off, and in four salts with nearly degenerate d orbitals Fe's Mössbauer splittings were mostly 1.6 to 3 times too large."}, "notes": ["The gradients are for atoms at rest. Vzz is the tensor's principal value of largest size. A coupling is the size of eQVzz/h, for the isotope's tabulated quadrupole moment Q (Stone, IAEA, INDC(NDS)-0833, 2021). A site's number counts its element's sites in the structure's order.", "The gradients are those of the magnetic state, whose order, uneven filling of the orbitals or slight distortion can give a site a gradient or an asymmetry that the structure's symmetry forbids. Where it makes a site's atoms differ, the largest is given. An NQR line leaves out the hyperfine field of that order, which would split it.", "The remaining notes are on the crystal's structure and ground state.", "In our tests on oxides, the gap in r²SCAN with a U missed measured ones by 0.5 eV on average, and was about as often too wide as too narrow.", "r²SCAN+U can choose the wrong magnetic order, or give one to a crystal that really has none."], "caution": "The crystal's structure or ground state is in some doubt; see the notes after the results.", "values": {"sites": {"Ca": {"Vzz_1e21_V_per_m2": -2.03, "asymmetry": 0.79, "isotope": "43Ca", "quadrupole_coupling_size_MHz": 2.01, "highest_NQR_line_MHz": 0.402}, "Co": {"Vzz_1e21_V_per_m2": 13.3, "asymmetry": 0.27, "Vzz_axis": "at 54° to its shortest bond (to O)", "isotope": "59Co", "quadrupole_coupling_size_MHz": 135, "highest_NQR_line_MHz": 28.7}, "Ti": {"Vzz_1e21_V_per_m2": 0.4, "asymmetry": 0.31, "isotope": "49Ti", "quadrupole_coupling_size_MHz": 2.41, "highest_NQR_line_MHz": 0.51}, "O1": {"Vzz_1e21_V_per_m2": 9.64, "asymmetry": 0.27, "isotope": "17O", "quadrupole_coupling_size_MHz": 5.96, "highest_NQR_line_MHz": 1.76}, "O2": {"Vzz_1e21_V_per_m2": 9.53, "asymmetry": 0.25, "isotope": "17O", "quadrupole_coupling_size_MHz": 5.9, "highest_NQR_line_MHz": 1.75}, "O3": {"Vzz_1e21_V_per_m2": 9.54, "asymmetry": 0.22, "isotope": "17O", "quadrupole_coupling_size_MHz": 5.9, "highest_NQR_line_MHz": 1.75}}}, "structure": {"cell": {"a": 5.293, "b": 5.324, "c": 9.16, "beta": 125.18}, "sites": [["Ca", "4e", 0.2424, 0.036, 0.7494], ["Co", "2a", 0, 0, 0], ["Ti", "2d", 0.5, 0, 0.5], ["O", "4e", 0.1721, 0.2181, 0.4645], ["O", "4e", 0.2468, 0.7096, 0.4644], ["O", "4e", 0.3132, 0.0124, 0.2449]], "relaxed_in": "r²SCAN+U (U = 2.3 eV on Co and 1.4 eV on Ti)", "starting_structure": "a calculated one from the Alexandria database"}, "ground_state": {"method": "r²SCAN+U", "program": "dft", "energy_above_hull_meV_per_atom": 53, "magnetic_order": "antiferromagnetic"}, "notes_on_the_results": {"notes": ["By Löwdin's projections, Co's d orbitals hold 7.04 electrons, and dxy + dx²−y² − (dxz + dyz)/2 − dz² is +0.43, with z along the axis of Vzz. These counts move charge from anions to cations, so they compare only between sites with like neighbours, and to about 0.03 electron. A positive imbalance makes Vzz more positive, but uneven p orbitals, which aren't counted, often outweigh it.", "The remaining notes are on the crystal's structure and ground state.", "The electrons with a U may settle in several states, and this is the lowest that a search found in this cell."]}, "run_times": {"this_property": ["r²SCAN+U single point with electric field gradients (40 atoms, 96 k-points, spin-polarised): 64 s on 16 vCPUs (AMD EPYC).", "r²SCAN+U single point (40 atoms, 96 k-points, spin-polarised): 82 s on 16 vCPUs (AMD EPYC).", "Together these used 39 vCPU-minutes."]}}